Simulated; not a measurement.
{"material": "amorphous Hf₄₀Ta₂₃Te₃₇ oxide", "nominal_atomic_percent": {"Hf": 12.84, "O": 67.9, "Ta": 7.38, "Te": 11.88}, "how_its_cells_were_made": "The learned potential PET-MAD-S 1.6 cooled 6 melts of about 102 atoms (starting temperature 4200 to 4500 K) at 93 to 98 K/ps, with its pressure corrected to DFT's, to 45% of their starting temperature, and then to 300 K in a few ps. VASP, in r²SCAN+rVV10 without spin, then relaxed each glass's atoms and volume at 0 K. Springs kept the hot anions from pairing. So fast a quench leaves more disorder than a real glass has, and the composition may really crystallise or unmix.", "cell": "Number 6 of 6. One cell's values scatter about the glass's.", "atoms_in_the_cell": {"Hf": 13, "O": 70, "Ta": 8, "Te": 12}, "structure": {"method": "A learned potential's quench, last relaxed in r²SCAN+rVV10 by our DFT code.", "cubic_cell_side_angstrom": 11.249, "positions_angstrom": {"Hf": [[2.01, 5.01, 5.03], [1.32, 6.75, 2.06], [5.24, 9.93, 5.65], [0.29, 0.03, 4.64], [7.91, 10.1, 3.64], [5.43, 8.8, 0.93], [7.79, 7.82, 6.36], [9.43, 6.37, 0.51], [9.73, 5.96, 3.69], [3.16, 6.63, 10.11], [2.8, 0.37, 10.77], [4.04, 3.52, 10.47], [6.47, 1.77, 5.82]], "O": [[4.03, 5.54, 5.44], [1.28, 7.19, 9.48], [6.97, 9.58, 11.07], [8.33, 5.73, 2.16], [4.68, 0.78, 6.21], [8.52, 9.64, 6.79], [9.7, 8.38, 10.91], [3.94, 8.24, 5.25], [4.78, 8.15, 10.28], [0.85, 9.11, 7.65], [1.49, 8.65, 2.65], [8.49, 9.05, 1.99], [4.06, 10.36, 0.87], [5.97, 3.66, 6.06], [1.85, 0.91, 5.78], [9.13, 7.16, 5.07], [10.07, 10.32, 3.49], [0.49, 5.64, 3.67], [2.42, 1.86, 0.89], [4.41, 5.22, 9.56], [1.65, 10.52, 0.87], [6.87, 11.12, 5.11], [9.32, 4.32, 7.19], [0.26, 6.06, 0.42], [2.79, 7.11, 0.72], [10.41, 7.22, 2.19], [2.73, 2.19, 9.28], [7.7, 6.85, 10.76], [6.94, 0.73, 7.71], [9.54, 4.31, 0.36], [2.91, 6.24, 3.38], [8.43, 1.88, 6.08], [5.76, 4.89, 3.43], [8.89, 6.98, 7.9], [5.78, 1.87, 3.81], [5.08, 4.19, 0.78], [3.95, 10.69, 4.13], [6.4, 6.36, 6.43], [4.65, 11.04, 9.23], [10.0, 11.15, 0.6], [6.74, 8.7, 4.73], [1.64, 6.8, 5.97], [5.48, 2.77, 8.98], [6.24, 10.35, 2.43], [2.0, 0.44, 3.15], [5.94, 9.01, 7.45], [9.15, 10.65, 9.18], [10.35, 0.13, 6.14], [1.33, 9.56, 5.06], [9.89, 1.57, 8.34], [7.37, 3.21, 1.68], [0.56, 3.77, 1.46], [8.08, 0.81, 2.74], [9.29, 4.09, 4.39], [3.53, 9.89, 7.0], [5.84, 6.92, 1.58], [11.16, 2.5, 10.63], [10.18, 5.49, 9.67], [4.63, 1.53, 11.0], [8.63, 1.85, 10.95], [2.65, 9.65, 9.7], [3.43, 7.6, 8.1], [0.39, 4.31, 5.97], [0.79, 0.22, 9.79], [11.19, 1.76, 3.49], [0.81, 4.19, 8.7], [4.17, 8.59, 2.64], [2.83, 3.64, 6.74], [2.27, 4.63, 10.78], [2.31, 3.43, 3.65]], "Ta": [[2.18, 8.52, 6.33], [4.42, 9.14, 8.6], [0.36, 4.35, 10.7], [1.37, 2.43, 2.41], [8.85, 0.18, 7.36], [10.27, 0.85, 10.07], [6.39, 5.08, 1.81], [2.74, 10.01, 2.34]], "Te": [[6.05, 1.11, 9.63], [4.59, 7.0, 3.86], [10.06, 3.13, 5.8], [3.41, 1.22, 4.78], [5.14, 5.07, 6.93], [10.28, 9.56, 1.6], [9.15, 2.68, 1.3], [8.04, 8.53, 9.92], [1.6, 2.67, 7.81], [10.39, 5.81, 7.82], [0.85, 9.04, 9.53], [6.3, 1.1, 2.18]]}}, "density": {"method": "The volume that VASP's r²SCAN+rVV10 gave after the learned potential's quench.", "known_error": "It was 4% from the measured density (root mean square) in 45 oxide glasses and dense films.", "g_per_cm3": 7.49}, "thermal_conductivity": {"method": "Calculated by the harmonic theory of Allen and Feldman, in r²SCAN+rVV10 without spin, by our plane-wave PAW DFT code. That relaxed the cell's atoms again at its volume, to 0.003 eV/Å, and found its force constants by perturbation theory, at 500 eV and Γ. They were interpolated to 4×4×4 wavevectors, with the long-ranged forces of the Born charges. A mode's diffusivity sums its couplings to the others by the heat flux, and we gave that sum's delta function a Gaussian's standard deviation of 0.99 meV, which is four spacings of the lower half of the modes. The modes have Bose–Einstein statistics, and the structure is frozen at every temperature. Anharmonicity, the long free paths of sound waves, any electrons' heat and a film's interfaces are left out.", "known_error": "It usually reads low, and it failed its check on films. For about 55 bulk oxide glasses at room temperature, it gave a median 0.8 of the measured value, and 0.65 to 1.1 for eight in ten. About a quarter of those were measured as diffusivities, which we multiplied by our own heat capacities. For 19 oxide and nitride films the median was 0.8 too, but that range was 0.5 to 1.6, and it predicted the changes between one laboratory's films no better than assuming none. In–Zn and In–Ga–Zn oxides read 0.45 to 0.75, and no oxide of Hf or Zr could be checked. Other temperatures are nearly unchecked, and the cold values can be much lower still, as Si₃N₄'s was at 100 K.", "at_300_k_w_per_m_k": 0.649, "along_x_y_and_z_at_300_k_w_per_m_k": [0.621, 0.69, 0.637], "by_temperature_w_per_m_k": {"100 K": 0.347, "150 K": 0.46, "200 K": 0.543, "250 K": 0.604, "300 K": 0.649, "400 K": 0.708, "500 K": 0.741, "600 K": 0.762}}, "dielectric_response": {"method": "Perturbation theory in r²SCAN+rVV10 by our DFT code, on a shifted 2×2×2 mesh, with the ions' part from the harmonic modes at Γ. One soft mode can dominate that part in a cell.", "known_error": "These weren't themselves checked against measurements. In 356 oxide cells both constants were a median 2% above those of a method in VASP, whose static constant erred by about 25% against measured oxides. That one was 1.6 to 1.8 times too high for five of nine films with much La or Zr, and only 0.4 to 0.6 of the four highest measured constants, those of Nb₂O₅, SrTa₂O₆, LaLuO₃ and a bismuth borate.", "electronic_dielectric_constant": 4.48, "static_dielectric_constant": 18.5, "mean_born_charges_e": {"Hf": 5.29, "O": -2.41, "Ta": 5.95, "Te": 4.38}}, "run_times": ["r²SCAN+rVV10 relaxation, perturbation theory with a field and Allen–Feldman sums in our DFT code (103 atoms): 694 s on 16 vCPUs (AMD EPYC)."]}